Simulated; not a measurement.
{"formula": "Sr(ClO2)2", "space_group": "Ccce", "property": "Bader charges", "method": {"name": "r²SCAN+rVV10, with Bader's analysis of the density", "program": "our DFT code", "known_error": "In our tests on over 100 crystals, our DFT code's and VASP's mean charges of an element differed by 0.01 e in the median, and by about 0.3 e at most, in perchlorates, where our DFT code's match a calculation with all the electrons."}, "notes": ["A Bader charge is not an oxidation state: in a salt it's usually smaller, and in an alloy it also counts how the atoms share the space.", "Our own script averages the atoms' charges, and gives any maximum of the density on a bond between two like atoms of a non-metal or metalloid to those atoms.", "The remaining notes are on the crystal's structure and ground state.", "The gap in r²SCAN+rVV10 is typically 20 to 30% too narrow, by our tests."], "values": {"mean_charges_e": {"Sr": 1.68, "Cl": 1.01, "O": -0.92}, "mean_basin_volumes_Å3": {"Sr": 16.5, "Cl": 17.1, "O": 14.2}}, "structure": {"origin_choice": 2, "cell": {"a": 5.951, "b": 12.259, "c": 5.904}, "sites": [["Sr", "4a", 0, 0.25, 0.25], ["Cl", "8f", 0, 0.5713, 0.25], ["O", "16i", 0.1566, 0.1441, 0.5975]], "relaxed_in": "r²SCAN+rVV10", "starting_structure": "a measured one from the Crystallography Open Database"}, "ground_state": {"method": "r²SCAN+rVV10", "program": "our DFT code", "energy_above_hull_meV_per_atom": 278, "magnetic_order": "none"}, "notes_on_the_results": {"notes": ["The remaining notes are on the crystal's structure and ground state.", "Its volume ends 6% smaller than in the measured structure from which it began. The calculation leaves out thermal and zero-point expansion."]}, "run_times": {"this_property": ["Our DFT code, r²SCAN+rVV10 single point with Bader charges (14 atoms, 200 k-points): 17 s on 4 vCPUs (AMD EPYC)."]}}